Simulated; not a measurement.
{"formula": "KZnSeF", "space_group": "P6_3mc", "property": "band gap", "method": {"name": "HSE06, without phonons or spin–orbit coupling, but for the values that name the coupling", "program": "dft", "known_error": "In our tests on 150 semiconductors to which it gave 1 to 4 eV, HSE06 missed the measured gap by 0.3 eV on average, and was up to about 1 eV too narrow in ionic ones."}, "notes": ["The change that spin–orbit coupling makes to the gap is from HSE06 made self-consistent with it.", "In our tests on 16 gaps under 4 eV, HSE06 with the coupling was 0.2 eV narrower than measured on average, and it can be 1 eV narrower in an ionic crystal."], "values": {"band_gap_eV": 3.16, "gap_type": "direct", "valence_top_at": "Γ", "conduction_bottom_at": "Γ", "least_direct_gap_eV": 3.16, "band_gap_with_spin_orbit_eV": 3.03, "least_direct_gap_with_spin_orbit_eV": 3.03}, "structure": {"cell": {"a": 4.067, "c": 12.429}, "sites": [["K", "2b", "1/3", "2/3", 0], ["Zn", "2a", 0, 0, 0.2383], ["Se", "2b", "1/3", "2/3", 0.2969], ["F", "2a", 0, 0, 0.0809]], "relaxed_in": "r²SCAN", "starting_structure": "a calculated one from the Alexandria database"}, "ground_state": {"method": "r²SCAN", "program": "dft", "energy_above_hull_meV_per_atom": 1, "band_gap_eV": 2.57, "magnetic_order": "none"}, "run_times": {"this_property": ["HSE06 single point (8 atoms, 72 k-points): 24 s on 16 vCPUs (Intel Xeon).", "r²SCAN+SOC single point with band energies (8 atoms, 50 k-points, with a search for the band edges over many further k-points): 11 s on 16 vCPUs (Intel Xeon).", "HSE06+SOC single point (8 atoms, 72 k-points): 3.3 min on 16 vCPUs (Intel Xeon).", "Together these used 62 vCPU-minutes."]}}